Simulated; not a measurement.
{"formula": "Na2MgCdF6", "space_group": "P2_1/c", "property": "electric field gradients and quadrupole couplings", "method": {"name": "r²SCAN", "program": "dft", "known_error": "In our tests on 74 crystals, 83 quadrupole couplings of various elements lay typically 10% from the measured ones, and within 25% four times in five, though small ones can be far off."}, "notes": ["The gradients are for atoms at rest. Vzz is the tensor's principal value of largest size. A coupling is the size of eQVzz/h, for the isotope's tabulated quadrupole moment Q (Stone, IAEA, INDC(NDS)-0833, 2021). A site's number counts its element's sites in the structure's order.", "The remaining notes are on the crystal's structure and ground state.", "The gap of a halide in r²SCAN is typically 25 to 35% too narrow, by our tests."], "caution": "Some of these results are doubtful; see the notes after them.", "values": {"sites": {"Na": {"Vzz_1e21_V_per_m2": -0.81, "asymmetry": 0.63, "Vzz_axis": "at 75° to its shortest bond (to F)", "isotope": "23Na", "quadrupole_coupling_size_MHz": 2.02, "highest_NQR_line_MHz": 1.08}, "Mg": {"Vzz_1e21_V_per_m2": 0.32, "asymmetry": 0.85, "isotope": "25Mg", "quadrupole_coupling_size_MHz": 1.52, "highest_NQR_line_MHz": 0.412}, "Cd": {"Vzz_1e21_V_per_m2": 2.69, "asymmetry": 0.66}, "F1": {"Vzz_1e21_V_per_m2": 5.22, "asymmetry": 0.13}, "F2": {"Vzz_1e21_V_per_m2": 5.45, "asymmetry": 0.11}, "F3": {"Vzz_1e21_V_per_m2": 5.02, "asymmetry": 0.2}}}, "structure": {"cell": {"a": 5.477, "b": 5.731, "c": 9.62, "beta": 124.52}, "sites": [["Na", "4e", 0.2332, 0.0609, 0.7517], ["Mg", "2a", 0, 0, 0], ["Cd", "2d", 0.5, 0, 0.5], ["F", "4e", 0.1039, 0.2107, 0.4296], ["F", "4e", 0.2334, 0.6813, 0.44], ["F", "4e", 0.3565, 0.0565, 0.2337]], "relaxed_in": "r²SCAN", "starting_structure": "a calculated one from the Alexandria database"}, "ground_state": {"method": "r²SCAN", "program": "dft", "energy_above_hull_meV_per_atom": 20, "magnetic_order": "none"}, "notes_on_the_results": {"notes": ["Where the asymmetry is near 1, Vzz's sign and axis say little."]}, "run_times": {"this_property": ["r²SCAN single point with electric field gradients (20 atoms, 150 k-points): 8 s on 16 vCPUs (Intel Xeon)."]}}